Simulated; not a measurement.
{"formula": "NaHg(SO4)F", "space_group": "C2/c", "property": "relaxed structure and formation energy", "method": {"name": "r²SCAN", "program": "dft", "known_error": "On oxides and halides in our tests, it missed measured formation enthalpies by 0.07 eV per atom and volumes by 1% on average. Its competing phases and elements may have used any of our builds. Put on one zero, their energies agreed within 0.13 meV per atom in nine of ten, but about one magnetic run in fifty ended in another state."}, "notes": ["The values with spin–orbit coupling rest on a further run, with no atom moved. All the others leave it out.", "The hull is built from a list of measured and predicted phases of these elements, in the same method. Most of those were relaxed by a learned potential and then loosely by DFT, which in a few left the potential's cell as it was.", "A label such as O1 counts that element's sites, in the structure's order.", "Our list of phases has no other structure of this formula, so none was compared.", "The gap in r²SCAN is typically 20 to 30% too narrow, by our tests."], "values": {"formation_energy_eV_per_atom": -1.561, "energy_above_hull_meV_per_atom": 30, "cohesive_energy_eV_per_atom": 3.65, "band_gap_eV": 2.5, "gap_is_direct": false, "least_direct_gap_eV": 2.57, "density_g_per_cm3": 5.05, "volume_Å3_per_atom": 13.92, "magnetic_order": "none", "formation_energy_with_spin_orbit_eV_per_atom": -1.555, "band_gap_with_spin_orbit_eV": 2.43, "least_direct_gap_with_spin_orbit_eV": 2.51, "dimensions_of_bonding": 3, "is_polar": false, "nearest_neighbours_Å": {"S–O": 1.48, "Hg–F": 2.19, "Na–F": 2.19}, "neighbours": {"Na": "1 F at 2.19 Å and 6 O (2 at 2.42, 2 at 2.47 and 2 at 3.12 Å) [2 more O at 3.42 Å]", "Hg": "2 F at 2.19 Å and 4 O (2 at 2.34 and 2 at 2.55 Å) [HgF₂O₄ octahedron, angles 80 to 100°]", "S": "4 O (2 at 1.48 and 2 at 1.50 Å)", "O1": "1 S at 1.48 Å, 2 Na at 2.47 and 3.12 Å and 1 Hg at 2.55 Å", "O2": "1 S at 1.50 Å, 1 Hg at 2.34 Å and 1 Na at 2.42 Å", "F": "2 Hg at 2.19 Å and 1 Na at 2.19 Å"}, "shortest_distances_of_other_pairs_Å": {"Na–S": 3.01, "Na–Hg": 3.56, "Hg–Hg": 3.86}, "lowest_mixture_of_other_formulas": [{"formula": "Na2Hg(SO4)2", "space_group": "C2/c", "share_of_atoms": 0.812, "formation_energy_eV_per_atom": -1.586, "structure_is_by_analogy": true}, {"formula": "HgF2", "space_group": "Fm-3m", "share_of_atoms": 0.188, "formation_energy_eV_per_atom": -1.614, "structure_is_from": "the Materials Project"}], "energy_above_that_mixture_meV_per_atom": 30}, "structure": {"cell": {"a": 6.756, "b": 8.984, "c": 7.719, "beta": 108.06}, "sites": [["Na", "4e", 0, 0.359, 0.25], ["Hg", "4a", 0, 0, 0], ["S", "4e", 0, 0.6944, 0.25], ["O", "8f", 0.1286, 0.4011, 0.8984], ["O", "8f", 0.1365, 0.2083, 0.6784], ["F", "4e", 0, 0.1149, 0.25]], "relaxed_in": "r²SCAN", "before_relaxation": {"source": "a calculated one from the Open Quantum Materials Database", "space_group": "C2/c", "cell": {"a": 6.737, "b": 9.115, "c": 7.237, "beta": 112.15}, "sites": [["Na", "4e", 0, 0.3624, 0.25], ["Hg", "4a", 0, 0, 0], ["S", "4e", 0, 0.6859, 0.25], ["O", "8f", 0.1344, 0.4104, 0.917], ["O", "8f", 0.1365, 0.2207, 0.6772], ["F", "4e", 0, 0.1292, 0.25]]}}, "notes_on_the_results": {"notes": ["DFT reaches this structure both by itself and after a learned potential has taken the relaxation's first steps. No distortion of lower symmetry was looked for, except any that an order of spins or orbitals brings, so the crystal may be unstable against one.", "Through its 6 O and 1 F, Na shares edges with 2 Na, 2 Hg and 1 S, and corners with 4 Hg and 4 S. Through its 4 O and 2 F, Hg shares edges with 2 Na, and corners with 4 Na, 2 Hg (Hg–F–Hg 124°) and 4 S. Through its 4 O, S shares an edge with 1 Na, and corners with 4 Na and 4 Hg.", "The formation energy is relative to bcc Na, solid Hg, orthorhombic S₈, O₂ molecules and F₂ molecules.", "No moments survive from a start with parallel spins.", "The band gap is indirect, from the zone-boundary point k = (0.5, 0.5, 0) to Γ. The least direct gap lies at Γ. Here k is in the reciprocal axes of the conventional cell."]}, "run_times": {"relaxation_and_ground_state": ["The learned potential PET-MAD, first guess at the structure, which DFT may not use (16 atoms): 10 s on 4 vCPUs (AMD EPYC).", "r²SCAN single point, 3 runs (16 atoms): from 10 s (30 k-points) to 20 s (45 k-points, spin-polarised) on 4 vCPUs (Intel Xeon), summing to 49 s.", "r²SCAN single point (16 atoms, 216 k-points): 11 s on 16 vCPUs (Intel Xeon).", "r²SCAN relaxation (16 atoms, 45 k-points, 8 steps): 8 s on 16 vCPUs (Intel Xeon).", "r²SCAN relaxation, 2 runs (16 atoms, 30 k-points): 10 s (2 steps) and 12 s (7 steps) on 4 vCPUs.", "r²SCAN single point with band energies (16 atoms, 45 k-points, bands at 100 k-points): 7 s on 16 vCPUs (Intel Xeon).", "r²SCAN single point with band energies (16 atoms, 45 k-points, bands at 30 k-points): 18 s on 4 vCPUs (Intel Xeon).", "r²SCAN+SOC single point with band energies (16 atoms, 30 k-points, bands at 11 k-points): 7 s on 16 vCPUs (Intel Xeon).", "Together these used 15 vCPU-minutes."]}}